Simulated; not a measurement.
{"formula": "Cs2MgVCl6", "space_group": "P-3m1", "property": "Bader charges", "method": {"name": "r²SCAN+U+rVV10 (U = 1 eV on V), with Bader's analysis of the density", "program": "our DFT code", "known_error": "In our tests on over 100 crystals, our DFT code's and VASP's mean charges of an element differed by 0.01 e in the median, and by about 0.3 e at most, in perchlorates, where our DFT code's match a calculation with all the electrons."}, "notes": ["A Bader charge is not an oxidation state: in a salt it's usually smaller, and in an alloy it also counts how the atoms share the space.", "Our own script averages the atoms' charges, and gives any maximum of the density on a bond between two like atoms of a non-metal or metalloid to those atoms.", "The remaining notes are on the crystal's structure and ground state.", "In our tests on five chlorides and bromides, the gap in r²SCAN with a U was up to 1.5 eV too narrow.", "r²SCAN+U+rVV10 can choose the wrong magnetic order, or give one to a crystal that really has none."], "structure": {"cell": {"a": 7.178, "c": 6.103}, "sites": [["Cs", "2d", "1/3", "2/3", 0.2553], ["Mg", "1a", 0, 0, 0], ["V", "1b", 0, 0, 0.5], ["Cl", "6i", 0.1586, 0.8414, 0.7498]], "relaxed_in": "r²SCAN+U+rVV10 (U = 1 eV on V)", "starting_structure": "a calculated one, made by putting other elements into a structure from the Materials Project or the Crystallography Open Database and relaxing it with the learned potential PET-OMat"}, "values": {"mean_charges_e": {"Cs": 0.88, "Mg": 1.73, "V": 1.41, "Cl": -0.82}, "mean_basin_volumes_Å3": {"Cs": 36.6, "Mg": 5.3, "V": 11.1, "Cl": 30.5}}, "ground_state": {"method": "r²SCAN+U+rVV10", "program": "our DFT code", "energy_above_hull_meV_per_atom": 6, "magnetic_order": "antiferromagnetic"}, "run_times": {"this_property": ["Our DFT code, r²SCAN+U+rVV10 single point with Bader charges (20 atoms, 108 k-points, spin-polarised): 68 s on 16 vCPUs (Intel Xeon)."]}}